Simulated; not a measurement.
{"material": "amorphous SiO₂/largely crystalline HfO₂ with an oxide layer of 50% Be and 50% Tm", "family": "dipole layers between amorphous silica and largely crystalline hafnia", "design": {"dopant": "Be", "codopant": "Tm", "share": 50}, "added_cations_1e14_per_cm2": {"Be": 3.63, "Tm": 3.63}, "method": "Learned potentials made this structure. NEP89 quenched the two films, and PET-MAD relaxed them, and then, with every mass set to 25 u, melted the middle of the stack at 5000 K, held it at 3200 K for 4.5 ps, cooled it to 1400 K in 9 ps and then to 100 K, and relaxed it. r²SCAN in our DFT code at 500 eV (PAW, Γ point, dipole correction) then relaxed it for up to 12 steps, towards 0.12 eV/Å. Atoms tagged 0 stayed where the potentials put them, and those tagged 2 moved as one body. The undoped stacks' and crystalline oxides' values were calculated beforehand in our DFT code, with the same PAW files. A threshold shift is the vacuum step of a blank, which is the same stack with a layer of HfO₂, less this stack's. The learned potential is poor for open 4f shells, so it melted Lu in place of Tm, and only the DFT relaxation tells the two apart. There Tm is trivalent, with its 4f electrons held in the core, so their levels are left out of the gap.", "check_against_measurements": "This method missed its check: for six elements, differences between mean shifts were 0.32 V off, where 0.25 was allowed and predicting no change gives 0.44. That supports a large change's direction, and not its size. The other quantities are unchecked. No measured shift was compared for Be. No measured shift was compared for Tm.", "limits": "There is no silicon channel, gate metal or fixed charge, and the layer was put at the interface by hand. The potentials have no explicit long-range electrostatics. PET-MAD's energies favour large dipoles more than r²SCAN's do, so it probably exaggerates differences between layers. The slab's free faces can set its gap. The melt's height is fixed by an assumed volume for each oxide, which the added thickness mostly repeats.", "note": "This is one small glass. Its step scatters from glass to glass by 0.6 to 1.2 V, depending on the layer, so only the mean of many is a prediction. A state's shares are as our DFT code divides it among the atoms, and another division would give other shares.", "caution": "Some of these results are doubtful; see the notes after them.", "zero_of_the_shifts": "The blank only adds HfO₂ to HfO₂, which should shift nothing, yet its vacuum step lies 0.26 ± 0.05 V from that of the stack with no layer, for an unknown cause. So the zero of these shifts is unsure by about that much, and those from the blank were mostly more negative than the measured ones. This layer's mean shift is negative from the blank and positive from the stack with no layer, so the calculation doesn't show which way it moves a threshold.", "threshold_shift_of_all_cells_V": {"mean": -0.06, "standard_error": 0.083, "cells": 127, "mean_from_the_stack_with_no_layer": 0.203}, "r2SCAN": {"vacuum_step_hafnia_less_silica_eV": -0.061, "slab_gap_eV": 3.542, "highest_filled_state_shares": {"O": 0.96, "Si": 0.0, "Hf": 0.04, "Tm": 0.0, "Be": 0.0}, "lowest_empty_state_shares": {"O": 0.62, "Si": 0.05, "Hf": 0.13, "Tm": 0.18, "Be": 0.02}, "threshold_shift_V": -1.619, "largest_force_left_eV_per_angstrom": 0.118, "dopants": {"Be": {"effective_coordination_number": 3.19, "oxygen_bond_angstrom": 1.573, "share_of_its_oxygens_on_Si": 0.36, "share_of_its_oxygens_on_Hf": 0.64}, "Tm": {"effective_coordination_number": 4.97, "oxygen_bond_angstrom": 2.19, "share_of_its_oxygens_on_Si": 0.39, "share_of_its_oxygens_on_Hf": 0.78}}, "Si_O_Si_bridges": 41, "oxygens_on_one_Si": 13, "O_O_bonds": 0}, "structure_from_the_learned_potentials": {"cell_angstrom": [10.5, 10.5, 29.0], "elements": "O O Si O O Si O Si Si O O O Si O O O O O O O O O O Si O O O O O Si Si O Si Si O O O O Si O O O O Si Si O Si Si Si O O Si Si O Si O O O Si O O O Si O Si O O Si O O O Si O O Hf O O O Hf O Hf O O O O O O Hf O O Hf O O O O O Hf O Hf O Hf O Hf O Hf Hf O Hf Hf Hf O Hf O O Hf O O Hf O Hf O Hf O O O O O O O O Hf Hf O Hf O O O O Hf O Hf O O O Tm Tm O Tm Be Be O Be O O O O O Tm O O Be O", "tags": "101110010000011110111100011001100101111000100010100000101101001000011010121221211211122112111121122211222212222121212122112212211112111222211212111111111111111111", "positions_angstrom": [[6.475, 7.247, 11.342], [4.267, 9.809, 9.022], [2.484, 2.784, 10.634], [3.243, 5.093, 16.668], [1.855, 2.796, 12.146], [1.011, 0.326, 6.975], [6.202, 9.382, 7.102], [6.392, 1.5, 12.941], [4.406, 6.244, 7.443], [1.91, 1.123, 5.873], [3.037, 5.492, 7.834], [6.726, 3.792, 5.414], [10.164, 8.204, 6.862], [1.221, 6.743, 10.166], [9.918, 0.806, 11.22], [0.491, 2.6, 17.598], [10.028, 7.875, 14.213], [7.624, 4.59, 7.832], [2.184, 9.213, 10.565], [5.508, 0.208, 12.797], [1.627, 7.707, 12.553], [2.703, 1.227, 10.241], [8.337, 10.475, 8.092], [10.288, 6.881, 9.403], [7.386, 8.302, 9.141], [1.703, 3.714, 9.533], [8.22, 9.184, 11.434], [5.408, 3.419, 7.696], [9.9, 5.67, 8.398], [8.819, 10.468, 12.109], [5.037, 6.838, 11.977], [10.489, 1.35, 7.68], [3.357, 1.663, 6.4], [2.215, 7.68, 11.054], [8.288, 2.269, 6.76], [2.062, 7.828, 15.053], [5.067, 5.222, 12.131], [5.646, 2.796, 12.404], [7.767, 7.871, 10.628], [9.252, 4.658, 5.91], [2.946, 2.609, 7.681], [0.332, 9.541, 6.249], [3.761, 7.184, 11.01], [2.288, 4.052, 8.009], [7.985, 3.82, 6.442], [8.599, 2.178, 9.396], [9.0, 2.161, 10.964], [4.647, 9.438, 7.481], [2.786, 10.288, 9.538], [0.233, 6.815, 6.227], [1.908, 10.267, 8.199], [6.268, 4.406, 8.685], [8.918, 1.454, 7.998], [4.84, 5.424, 6.078], [0.938, 7.205, 13.936], [10.433, 8.205, 8.476], [9.988, 9.306, 17.89], [6.467, 3.947, 10.205], [7.622, 9.087, 7.755], [9.097, 6.939, 10.522], [4.16, 0.255, 6.628], [5.475, 5.844, 8.652], [2.306, 5.672, 17.941], [4.175, 7.852, 7.234], [10.364, 5.351, 6.865], [8.543, 8.26, 6.702], [1.026, 4.237, 7.008], [5.274, 3.874, 11.316], [0.982, 2.204, 14.447], [4.233, 2.712, 5.484], [7.712, 1.295, 11.868], [5.255, 3.833, 6.099], [5.486, 6.026, 18.022], [6.714, 0.76, 23.526], [6.886, 2.103, 19.479], [6.717, 4.259, 23.536], [1.463, 0.758, 23.526], [7.82, 0.455, 19.145], [2.759, 9.5, 23.157], [3.323, 2.434, 18.289], [6.83, 6.076, 19.544], [9.484, 2.507, 21.767], [5.748, 2.118, 17.567], [0.141, 3.977, 19.79], [2.417, 0.102, 17.133], [9.156, 7.759, 23.578], [6.762, 6.006, 21.574], [4.69, 4.041, 17.854], [5.818, 4.136, 19.677], [6.759, 9.509, 21.569], [9.645, 4.261, 17.922], [0.775, 0.841, 19.805], [3.337, 9.513, 19.18], [5.524, 7.642, 19.983], [6.763, 2.516, 21.572], [7.182, 8.792, 15.881], [7.288, 2.741, 16.114], [1.511, 6.004, 21.574], [2.761, 2.503, 23.16], [6.715, 7.761, 23.528], [7.999, 9.753, 17.59], [8.028, 3.113, 18.081], [8.01, 9.506, 23.153], [4.231, 9.502, 21.767], [0.097, 0.757, 22.053], [8.012, 2.505, 23.157], [6.855, 1.866, 14.419], [8.011, 6.006, 23.159], [2.76, 6.001, 23.162], [0.096, 7.756, 22.053], [3.904, 7.753, 23.584], [4.22, 0.633, 18.21], [3.909, 4.252, 23.586], [8.692, 5.528, 19.265], [5.345, 7.754, 22.056], [7.615, 7.701, 18.252], [4.234, 6.004, 21.773], [2.414, 9.847, 15.338], [1.463, 7.753, 23.529], [0.1, 4.257, 22.057], [2.828, 0.497, 13.669], [1.284, 9.497, 19.308], [9.156, 0.754, 23.578], [9.482, 9.508, 21.761], [8.475, 0.91, 16.467], [3.904, 0.748, 23.58], [1.514, 2.513, 21.573], [5.224, 1.007, 19.906], [4.477, 9.929, 15.146], [9.256, 3.238, 15.463], [10.346, 1.536, 16.02], [5.35, 4.256, 22.06], [0.734, 5.632, 17.618], [1.588, 2.723, 19.416], [2.843, 4.657, 19.079], [4.236, 2.506, 21.773], [1.509, 9.504, 21.57], [9.159, 4.255, 23.58], [5.345, 0.754, 22.054], [5.532, 9.691, 17.581], [4.526, 7.988, 18.335], [1.466, 4.256, 23.535], [0.334, 7.882, 19.924], [9.484, 6.006, 21.77], [6.983, 6.672, 16.356], [9.754, 7.181, 18.243], [8.812, 5.714, 16.701], [0.023, 3.841, 13.58], [5.598, 9.115, 15.944], [4.362, 0.034, 13.736], [9.396, 3.424, 11.814], [9.88, 9.376, 14.448], [4.849, 7.637, 16.25], [6.026, 4.346, 16.163], [1.099, 5.603, 14.032], [3.949, 3.464, 10.544], [2.656, 7.246, 18.149], [3.681, 6.454, 15.005], [4.787, 7.319, 13.475], [9.082, 10.37, 13.639], [1.971, 1.743, 13.322], [0.412, 10.171, 15.322]]}, "structure_after_r2SCAN": {"cell_angstrom": [10.5, 10.5, 29.0], "elements": "O O Si O O Si O Si Si O O O Si O O O O O O O O O O Si O O O O O Si Si O Si Si O O O O Si O O O O Si Si O Si Si Si O O Si Si O Si O O O Si O O O Si O Si O O Si O O O Si O O Hf O O O Hf O Hf O O O O O O Hf O O Hf O O O O O Hf O Hf O Hf O Hf O Hf Hf O Hf Hf Hf O Hf O O Hf O O Hf O Hf O Hf O O O O O O O O Hf Hf O Hf O O O O Hf O Hf O O O Tm Tm O Tm Be Be O Be O O O O O Tm O O Be O", "tags": "101110010000011110111100011001100101111000100010100000101101001000011010121221211211122112111121122211222212222121212122112212211112111222211212111111111111111111", "positions_angstrom": [[6.493, 7.161, 11.275], [4.267, 9.809, 9.022], [2.605, 2.741, 10.642], [3.702, 4.9, 16.594], [2.046, 2.723, 12.175], [1.011, 0.326, 6.975], [6.202, 9.382, 7.102], [6.568, 1.458, 12.924], [4.406, 6.244, 7.443], [1.91, 1.123, 5.873], [3.037, 5.492, 7.834], [6.726, 3.792, 5.414], [10.164, 8.204, 6.862], [1.214, 6.716, 10.162], [10.016, 0.685, 11.04], [0.918, 2.457, 17.536], [10.324, 7.756, 14.377], [7.624, 4.59, 7.832], [2.196, 9.165, 10.546], [5.644, 0.222, 12.62], [1.721, 7.667, 12.549], [2.719, 1.193, 10.22], [8.337, 10.475, 8.092], [10.288, 6.881, 9.403], [7.386, 8.302, 9.141], [1.833, 3.724, 9.576], [8.21, 9.149, 11.467], [5.408, 3.419, 7.696], [9.9, 5.67, 8.398], [9.004, 10.378, 12.056], [5.032, 6.821, 11.89], [10.489, 1.35, 7.68], [3.357, 1.663, 6.4], [2.241, 7.633, 11.034], [8.288, 2.269, 6.76], [2.401, 7.692, 15.049], [5.056, 5.203, 12.164], [5.958, 2.872, 12.479], [7.773, 7.857, 10.621], [9.252, 4.658, 5.91], [2.946, 2.609, 7.681], [0.332, 9.541, 6.249], [3.768, 7.098, 10.888], [2.288, 4.052, 8.009], [7.985, 3.82, 6.442], [8.599, 2.178, 9.396], [9.136, 2.085, 10.926], [4.647, 9.438, 7.481], [2.784, 10.256, 9.536], [0.233, 6.815, 6.227], [1.908, 10.267, 8.199], [6.268, 4.406, 8.685], [8.918, 1.454, 7.998], [4.84, 5.424, 6.078], [1.219, 7.1, 13.99], [10.433, 8.205, 8.476], [10.41, 9.164, 17.743], [6.528, 4.004, 10.208], [7.622, 9.087, 7.755], [9.103, 6.933, 10.513], [4.16, 0.255, 6.628], [5.475, 5.844, 8.652], [2.809, 5.506, 17.882], [4.175, 7.852, 7.234], [10.364, 5.351, 6.865], [8.543, 8.26, 6.702], [1.026, 4.237, 7.008], [5.398, 3.853, 11.369], [1.411, 2.159, 14.492], [4.233, 2.712, 5.484], [7.927, 1.251, 11.908], [5.255, 3.833, 6.099], [5.986, 5.863, 17.935], [7.303, 0.61, 23.446], [7.415, 1.956, 19.399], [7.306, 4.109, 23.456], [2.052, 0.608, 23.447], [8.302, 0.301, 19.026], [3.348, 9.35, 23.078], [3.795, 2.24, 18.186], [7.332, 5.914, 19.467], [10.073, 2.358, 21.687], [6.227, 1.978, 17.516], [0.679, 3.834, 19.741], [2.818, -0.193, 17.198], [9.745, 7.61, 23.499], [7.351, 5.856, 21.495], [5.181, 3.881, 17.792], [6.342, 3.982, 19.599], [7.348, 9.359, 21.489], [10.125, 4.14, 17.938], [1.322, 0.682, 19.728], [3.928, 9.327, 19.167], [6.071, 7.489, 19.891], [7.352, 2.366, 21.493], [7.614, 8.62, 15.743], [7.694, 2.561, 16.036], [2.1, 5.854, 21.495], [3.35, 2.353, 23.081], [7.304, 7.611, 23.448], [8.437, 9.579, 17.48], [8.527, 2.959, 17.979], [8.599, 9.356, 23.073], [4.82, 9.352, 21.687], [0.686, 0.607, 21.973], [8.6, 2.356, 23.077], [7.023, 1.644, 14.429], [8.6, 5.856, 23.08], [3.349, 5.851, 23.082], [0.685, 7.606, 21.974], [4.493, 7.604, 23.505], [4.737, 0.458, 18.19], [4.498, 4.102, 23.507], [9.214, 5.419, 19.231], [5.934, 7.604, 21.977], [8.092, 7.531, 18.125], [4.822, 5.854, 21.694], [2.796, 9.689, 15.353], [2.052, 7.603, 23.45], [0.689, 4.107, 21.977], [3.132, 0.386, 13.675], [1.878, 9.355, 19.227], [9.744, 0.604, 23.498], [10.071, 9.358, 21.682], [8.859, 0.748, 16.353], [4.492, 0.598, 23.5], [2.102, 2.363, 21.494], [5.757, 0.855, 19.834], [4.853, 9.785, 15.08], [9.585, 3.021, 15.248], [10.72, 1.425, 15.968], [5.939, 4.106, 21.981], [1.237, 5.482, 17.576], [2.09, 2.554, 19.335], [3.373, 4.493, 19.011], [4.825, 2.356, 21.694], [2.098, 9.354, 21.491], [9.748, 4.105, 23.501], [5.934, 0.604, 21.975], [6.007, 9.538, 17.459], [5.064, 7.82, 18.246], [2.055, 4.106, 23.455], [0.898, 7.756, 19.806], [10.072, 5.856, 21.691], [7.479, 6.486, 16.257], [10.265, 7.07, 18.145], [9.316, 5.535, 16.644], [0.373, 3.701, 13.507], [6.03, 8.94, 15.826], [4.635, -0.099, 13.68], [9.632, 3.318, 11.755], [10.222, 9.284, 14.441], [5.323, 7.455, 16.122], [6.491, 4.201, 16.079], [1.415, 5.503, 14.005], [4.115, 3.312, 10.601], [3.198, 7.076, 18.039], [4.045, 6.31, 14.95], [4.778, 7.43, 13.324], [9.476, 10.236, 13.526], [2.299, 1.64, 13.354], [0.817, 10.098, 15.232]]}, "notes_on_the_results": {"known_limit": "Where our DFT code holds a lanthanide's 4f shell in the core, it uses pslibrary's PAW files with an added f projector. That projector was set by agreement with VASP, so a repeat in VASP isn't wholly independent. "}, "run_times": ["melt and quench of 2 cells with the learned potential PET-MAD, 64 runs (162 atoms): 2,083 to 5,245 s each on 4 vCPUs (AMD EPYC, Intel Xeon).", "r²SCAN relaxation in our DFT code, 128 runs (162 atoms): 116 to 1,040 s each on 16 vCPUs (AMD EPYC, Intel Xeon).", "HSE06 single point in our DFT code, 4 runs (162 atoms): 441 to 1,067 s each on 16 vCPUs (AMD EPYC, Intel Xeon)."]}